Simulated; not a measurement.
{"formula": "SrCaMnGaO5", "space_group": "C2", "property": "refractive index and optical absorption", "method": {"name": "r²SCAN+U by independent particles, moved to HSE06's gap, without excitons, local fields, phonons or spin–orbit coupling", "program": "dft", "known_error": "We have no test on magnets, and in our tests on 54 other crystals with direct gaps over 1.2 eV, it missed the refractive index measured below the gap by 3% on average."}, "notes": ["In a magnet one shift for all transitions is crude, and those within an ion's own shell, which colour many such crystals, are missing.", "The onsets share the error of HSE06's gap. In our tests on 44 magnetic insulators of 3d metals, HSE06 missed the measured gap, mostly an edge of absorption, by 0.7 eV on average, and was usually too wide.", "Coordinates of k are in the reciprocal axes of the conventional cell.", "The remaining notes are on the crystal's structure and ground state.", "In our tests on oxides, the gap in r²SCAN with a U missed measured ones by 0.5 eV on average, and was about as often too wide as too narrow.", "r²SCAN+U can choose the wrong magnetic order, or give one to a crystal that really has none."], "caution": "The crystal's structure or ground state is in some doubt; see the notes after the results.", "structure": {"cell": {"a": 16.668, "b": 5.318, "c": 5.486, "beta": 108.98}, "sites": [["Sr", "4c", 0.1153, 0, 0.0989], ["Ca", "4c", 0.1075, 0.5091, 0.6303], ["Mn", "2a", 0, 0.497, 0], ["Mn", "2b", 0, 0.9973, 0.5], ["Ga", "4c", 0.2498, 0.0369, 0.6825], ["O", "4c", 0.0076, 0.2517, 0.2631], ["O", "4c", 0.0076, 0.7443, 0.258], ["O", "4c", 0.1441, 0.9514, 0.6841], ["O", "4c", 0.1464, 0.4844, 0.076], ["O", "4c", 0.2398, 0.3871, 0.6173]], "relaxed_in": "r²SCAN+U (U = 1.7 eV on Mn)", "starting_structure": "a calculated one from the Materials Project"}, "values": {"refractive_index_at_long_wavelengths": 1.94, "electronic_permittivity": 3.75, "refractive_index_at_589_nm": 1.99, "refractive_index_at_589_nm_by_polarisation": {"perpendicular to the bc plane": 1.91, "along b": 2.02, "along c": 2.04}, "birefringence_at_long_wavelengths": 0.105, "birefringence_at_589_nm": 0.136, "abbe_number": 22, "onset_of_direct_absorption_at_1_per_μm_eV": 3.15, "onset_above_band_gap_eV": 0.39, "onset_of_direct_absorption_at_10_per_μm_eV": 4.29, "direct_absorption_at_589_nm_per_μm": 0, "efficiency_of_an_ideal_solar_cell_0.5_μm_thick_by_direct_absorption_percent": 2.8}, "ground_state": {"method": "r²SCAN+U", "program": "dft", "energy_above_hull_meV_per_atom": 0, "magnetic_order": "ferrimagnetic"}, "notes_on_the_results": {"notes": ["Every transition is moved up by 1.44 eV, which makes the least direct gap 2.99 eV, as in HSE06. The band gap in HSE06 is 2.76 eV, and without phonons nothing is absorbed between the two.", "The transition across r²SCAN+U's least direct gap, at a point near k = (0.45, 0, 0), is forbidden or nearly so: its Kane energy 2|p|²/m is under 0.01 eV. The first transition at that point whose mean Kane energy is 1 eV or more lies 0.66 eV higher.", "Some polarisation reaches 1 per μm at 3.08 eV, and at 5.09 eV all of them do, a spread of 2.01 eV. The first polarisation lies along c and the last perpendicular to the bc plane, 90° apart.", "Up to 10 eV, the mean ε₂, smoothed, has peaks of 1.0 at 4.4 eV and 4.4 at 6.6 eV.", "Sunlight (AM1.5G) offers 3.5 mA/cm² above the band gap of 2.76 eV, of which a film 500 nm thick on a mirror, with no reflection at its front, absorbs 1.3 by direct transitions. With only the radiative loss of a perfect absorber with that gap, a film's efficiency would be 2.8%.", "The remaining notes are on the crystal's structure and ground state.", "Its opposed Mn moments are equal, as in an antiferromagnet, and it counts as ferrimagnetic only because no symmetry relates their sites.", "Against the structure on which the magnetic orders were first compared, the lowest one's relaxation strains the crystal by up to 2.4% and shifts atoms by up to 0.05 Å."]}, "run_times": {"this_property": ["HSE06 single point with band energies (18 atoms, 32 k-points, bands at 5 k-points, spin-polarised): 88 s on 16 vCPUs (AMD EPYC).", "r²SCAN+U single point with independent-particle optics, 2 runs (18 atoms, 400 k-points, spin-polarised): 2.5 min (1 k-point for the optics, 56 empty bands) and 27 min (82 empty bands) on 16 vCPUs (AMD EPYC).", "Together these used 8.2 vCPU-hours."]}}